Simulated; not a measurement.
{"formula": "Cs3NaTe2", "space_group": "Ibam", "property": "spin–orbit splittings at the band edges", "method": {"name": "r²SCAN with spin–orbit coupling", "program": "dft", "known_error": "In our tests on 11 semiconductors with no atom heavier than tellurium, r²SCAN's split-off energies were typically 5% under the measured ones (in Carrier and Wei, arXiv:cond-mat/0403409), while its gaps are usually too narrow, and its spin splittings have had only one test against measurement (Sakano et al., arXiv:1205.3005)."}, "notes": ["The bands, and so the gap, were made self-consistent with spin–orbit coupling, with no atom moved.", "The crystal has an inversion, which with time reversal keeps every level twofold, so no band's spins are split.", "Coordinates of k are in the reciprocal axes of the conventional cell.", "The remaining notes are on the crystal's structure and ground state.", "The gap in r²SCAN+rVV10 is typically 20 to 30% too narrow, by our tests.", "With spin–orbit coupling a gap in r²SCAN+rVV10 is usually too narrow, so it needn't be nearer the real one than the gap without."], "structure": {"cell": {"a": 8.661, "b": 16.948, "c": 7.715}, "sites": [["Cs", "4a", 0, 0, 0.25], ["Cs", "8j", 0.216, 0.3271, 0], ["Na", "4b", 0.5, 0, 0.25], ["Te", "8j", 0.2038, 0.6081, 0]], "relaxed_in": "r²SCAN+rVV10", "starting_structure": "a calculated one from the Alexandria database"}, "values": {"r²SCAN_gap_without_the_coupling_eV": 2.37, "r²SCAN_gap_with_the_coupling_eV": 2.24, "valence_top_at": "near k = (0.5, 0, 0)", "conduction_bottom_at": "Γ", "valence_spin_splitting_meV": 0, "valence_spin_splitting_coefficient_α_eV_Å": 0, "conduction_spin_splitting_meV": 0, "conduction_spin_splitting_coefficient_α_eV_Å": 0}, "ground_state": {"method": "r²SCAN+rVV10", "program": "dft", "energy_above_hull_meV_per_atom": 47, "magnetic_order": "none"}, "notes_on_the_results": {"notes": ["Without the coupling, neither edge is a threefold level that lies clear of the other bands, so no split-off energy is given."]}, "run_times": {"this_property": ["r²SCAN single point, 2 runs (12 atoms): 13 s (16 k-points) and 33 s (75 k-points) on 4 vCPUs (Intel Xeon).", "r²SCAN single point with band energies (12 atoms, 16 k-points, bands at 33 k-points): 16 s on 16 vCPUs (Intel Xeon).", "r²SCAN single point with band energies (12 atoms, 16 k-points, bands at 12 k-points): 22 s on 4 vCPUs (Intel Xeon).", "r²SCAN+SOC single point with band energies (12 atoms, 16 k-points, with a search for the band edges over many further k-points): 28 s on 16 vCPUs (Intel Xeon).", "Together these used 16 vCPU-minutes."]}}